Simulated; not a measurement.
{"material": "amorphous Sc₀.₉Mg₀.₁O₁.₄₅ on InP", "family": "amorphous insulators on silicon, germanium and other cubic channels", "design": {"channel": "InP", "host": "Sc", "guest": "Mg", "share": 0.1, "nitrogen": 0}, "what": "one periodic stack of amorphous Sc₀.₉Mg₀.₁O₁.₄₅ and InP(001), with two interfaces", "formula": "In48Mg6Sc54O99P40", "method": "A stack is periodic, with two abrupt interfaces on InP(001), and has no native oxide, interlayer, hydrogen or fixed charge. Both of the channel's faces end in In. The insulator has just enough extra anions to take the electrons of the faces' cut bonds. The insulator was melted and quenched between the faces by the learned potential PET-MAD, with every mass set to 25 u, under restraints that keep the channel whole, its back bonds free of anions, the anions apart and the film unpolarised. Then r²SCAN relaxed it for up to about eight steps at one k-point, with the channel's inner planes held, and lined up the two sides by the potentials at their atoms. The insulator's edges are medians over 6 cells of the glass alone, which PET-MAD quenched and r²SCAN relaxed. They are from PBE0 with 1/ε∞ of exact exchange, in one snapshot of PET-MAD's zero-point and 300 K vibrations. The channel's edges are HSE06's at r²SCAN's lattice, with the valence edge raised as spin–orbit coupling raises r²SCAN's. The code is our DFT code, but for the channel's lattice and spin–orbit shift and the glass's ε∞, which are VASP's.", "check_against_measurements": {"summary": "This method failed its check, against internal photoemission from one group on 12 channels and photoemission from seven groups on silicon. Between channels, a change in the insulator's conduction edge over the channel's valence edge was 0.68 eV off (root mean square), where 0.5 was allowed and predicting no change gives 0.70. A change of insulator was 0.69 eV off for electrons, against 0.64, and 0.87 for holes, against 0.92. Without silica, both were about twice as far off as predicting no change. Against internal photoemission, the conduction edges of insulators other than silica lay 0.5 eV too low on silicon, on average, and 0.5 eV too high on germanium. Barriers for holes were 0.7 eV too high on average, and Al₂O₃'s and HfO₂'s on silicon 0.9 to 2.3 eV too high. Nine of the alloy channels weren't compared, SiGe among them. The channel's gap, which the barrier for electrons subtracts, is unchecked, as are the density, the permittivity and the bonds.", "properties": {}}, "caveats": ["The potential feels no long-range field, and it sets where the ions near the interface end up, and so the interface's dipole. Melting eight pairs again in r²SCAN moved their mean barriers by up to 0.7 eV, and the standard errors leave that out.", "A stack has a gap if r²SCAN gives it over 0.3 eV at its one k-point. The others are averaged in, and the mean is unsound if they are the majority.", "By our own rule, a cell is partly crystallised if its cations' strongest Bragg peak is over half a perfect crystal's. Glassy ones have 0.15 to 0.4 of it, and some lie between.", "The hybrid's gaps of these glasses can miss those of real films by about 2 eV either way. Silica's is 9.9 eV against a measured 8.9 (Afanas'ev and Stesmans, 2000)."], "this_stack": {"electron_barrier_ev": 2.261, "hole_barrier_ev": 2.374, "r2scan_gap_at_one_k_point_ev": 1.671}, "mean_of_all_stacks": {"electron_barrier_ev": 2.649, "hole_barrier_ev": 1.986, "percent_with_a_gap": 100.0}, "partly_crystallised": false, "strongest_bragg_peak_of_the_cations": 0.227, "mean_atom_of_the_channel_faces": {"bonds_to_insulator_anions": 2.375, "bonds_to_insulator_cations": 0.25, "bonds_along_the_face": 0.0, "share_with_under_four_bonds": 0.0}, "largest_force_left_ev_angstrom": 0.049, "quench_ps": 13.8, "structure_from_learned_potential": {"lattice_angstrom": [[11.81, 0.0, 0.0], [0.0, 11.81, 0.0], [0.0, 0.0, 31.962]], "sites_fractional": [["In", 0.9812, 0.0033, 0.4527], ["In", 0.2789, 0.3014, 0.4763], ["In", 0.0217, 0.4736, 0.4787], ["In", 0.2666, 0.8137, 0.4799], ["In", 0.5112, 0.9964, 0.4509], ["In", 0.711, 0.2219, 0.4636], ["In", 0.518, 0.5074, 0.4624], ["In", 0.7314, 0.7197, 0.4627], ["P", 0.1343, 0.375, 0.4195], ["P", 0.3741, 0.1406, 0.4206], ["P", 0.1323, 0.8795, 0.4193], ["P", 0.373, 0.6397, 0.425], ["P", 0.623, 0.3697, 0.4157], ["P", 0.8616, 0.1374, 0.4127], ["P", 0.6302, 0.8607, 0.4098], ["P", 0.8858, 0.61, 0.4217], ["In", 0.0054, 0.2569, 0.3705], ["In", 0.2557, 0.0086, 0.3715], ["In", 0.9976, 0.7445, 0.3728], ["In", 0.2546, 0.5074, 0.3731], ["In", 0.4967, 0.2485, 0.3689], ["In", 0.749, 0.9984, 0.3675], ["In", 0.4925, 0.7433, 0.3689], ["In", 0.756, 0.5013, 0.3714], ["P", 0.125, 0.125, 0.3233], ["P", 0.375, 0.375, 0.3233], ["P", 0.125, 0.625, 0.3233], ["P", 0.375, 0.875, 0.3233], ["P", 0.625, 0.125, 0.3233], ["P", 0.875, 0.375, 0.3233], ["P", 0.625, 0.625, 0.3233], ["P", 0.875, 0.875, 0.3233], ["In", 0.0, 0.0, 0.2771], ["In", 0.25, 0.25, 0.2771], ["In", 0.0, 0.5, 0.2771], ["In", 0.25, 0.75, 0.2771], ["In", 0.5, 0.0, 0.2771], ["In", 0.75, 0.25, 0.2771], ["In", 0.5, 0.5, 0.2771], ["In", 0.75, 0.75, 0.2771], ["P", 0.125, 0.375, 0.2309], ["P", 0.375, 0.125, 0.2309], ["P", 0.125, 0.875, 0.2309], ["P", 0.375, 0.625, 0.2309], ["P", 0.625, 0.375, 0.2309], ["P", 0.875, 0.125, 0.2309], ["P", 0.625, 0.875, 0.2309], ["P", 0.875, 0.625, 0.2309], ["In", 0.0, 0.25, 0.1847], ["In", 0.25, 0.0, 0.1847], ["In", 0.0, 0.75, 0.1847], ["In", 0.25, 0.5, 0.1847], ["In", 0.5, 0.25, 0.1847], ["In", 0.75, 0.0, 0.1847], ["In", 0.5, 0.75, 0.1847], ["In", 0.75, 0.5, 0.1847], ["P", 0.125, 0.125, 0.1386], ["P", 0.375, 0.375, 0.1386], ["P", 0.125, 0.625, 0.1386], ["P", 0.375, 0.875, 0.1386], ["P", 0.625, 0.125, 0.1386], ["P", 0.875, 0.375, 0.1386], ["P", 0.625, 0.625, 0.1386], ["P", 0.875, 0.875, 0.1386], ["In", 0.0009, 0.9985, 0.0888], ["In", 0.2518, 0.2455, 0.0903], ["In", 0.0001, 0.4937, 0.0906], ["In", 0.245, 0.7561, 0.0934], ["In", 0.4984, 0.0076, 0.0907], ["In", 0.7515, 0.2544, 0.0885], ["In", 0.5088, 0.4911, 0.0936], ["In", 0.7549, 0.7517, 0.0915], ["P", 0.1148, 0.3582, 0.0436], ["P", 0.3861, 0.1371, 0.0416], ["P", 0.1316, 0.8747, 0.041], ["P", 0.3819, 0.6258, 0.0544], ["P", 0.6271, 0.3851, 0.0382], ["P", 0.8831, 0.1338, 0.0402], ["P", 0.6429, 0.8936, 0.0469], ["P", 0.8768, 0.6246, 0.0426], ["In", 0.019, 0.2179, 0.9829], ["In", 0.2712, 0.0022, 0.9959], ["In", 0.0367, 0.7136, 0.0002], ["In", 0.26, 0.4926, 0.0153], ["In", 0.5047, 0.268, 0.9852], ["In", 0.7423, 0.0342, 0.9931], ["In", 0.5011, 0.7629, 0.0151], ["In", 0.7217, 0.5442, 0.9944], ["Sc", 0.5984, 0.5316, 0.7076], ["O", 0.7929, 0.7689, 0.8958], ["O", 0.9669, 0.6619, 0.6297], ["Sc", 0.6356, 0.112, 0.8152], ["Sc", 0.972, 0.7875, 0.5194], ["Sc", 0.8267, 0.3866, 0.801], ["O", 0.3159, 0.0877, 0.7528], ["Sc", 0.3926, 0.8775, 0.9204], ["O", 0.304, 0.3596, 0.5936], ["O", 0.1186, 0.2656, 0.7507], ["O", 0.1351, 0.8492, 0.5302], ["Sc", 0.5608, 0.5901, 0.6099], ["O", 0.2351, 0.179, 0.5235], ["Mg", 0.5144, 0.1954, 0.6588], ["O", 0.8747, 0.8693, 0.4761], ["O", 0.7065, 0.1642, 0.877], ["O", 0.3323, 0.0386, 0.931], ["O", 0.9927, 0.0918, 0.5085], ["Sc", 0.4652, 0.9824, 0.7267], ["Sc", 0.8535, 0.1044, 0.8904], ["O", 0.1059, 0.3864, 0.8382], ["O", 0.876, 0.3173, 0.7434], ["O", 0.5632, 0.139, 0.7486], ["Mg", 0.6488, 0.7635, 0.7373], ["Sc", 0.3487, 0.0372, 0.8141], ["O", 0.6825, 0.2369, 0.6723], ["O", 0.155, 0.5947, 0.9778], ["Mg", 0.7481, 0.9438, 0.5076], ["O", 0.8519, 0.9893, 0.9402], ["O", 0.407, 0.4217, 0.5047], ["Sc", 0.3698, 0.7222, 0.6784], ["Sc", 0.9654, 0.1765, 0.7359], ["O", 0.3167, 0.2675, 0.8896], ["Sc", 0.8957, 0.9299, 0.7292], ["O", 0.2535, 0.7774, 0.9134], ["O", 0.7664, 0.5026, 0.9331], ["O", 0.5668, 0.8622, 0.6974], ["O", 0.364, 0.3115, 0.8007], ["Sc", 0.7578, 0.4514, 0.5323], ["O", 0.1524, 0.6768, 0.8475], ["O", 0.3813, 0.264, 0.6928], ["O", 0.6355, 0.8197, 0.5058], ["Sc", 0.9958, 0.5629, 0.5797], ["Sc", 0.1884, 0.9586, 0.7392], ["O", 0.7219, 0.2694, 0.5279], ["O", 0.188, 0.62, 0.5828], ["O", 0.0115, 0.0307, 0.764], ["O", 0.6162, 0.1315, 0.9671], ["Sc", 0.2578, 0.3779, 0.9278], ["Sc", 0.8903, 0.2048, 0.544], ["Sc", 0.844, 0.5705, 0.6607], ["Sc", 0.561, 0.9088, 0.6341], ["O", 0.9751, 0.6043, 0.7101], ["O", 0.3467, 0.7276, 0.5319], ["Sc", 0.7954, 0.8203, 0.83], ["Sc", 0.3022, 0.965, 0.6454], ["O", 0.3932, 0.8658, 0.9829], ["O", 0.187, 0.0621, 0.6798], ["Sc", 0.7326, 0.3329, 0.9086], ["O", 0.5062, 0.4812, 0.8487], ["O", 0.5672, 0.2515, 0.6045], ["O", 0.3674, 0.9054, 0.8558], ["O", 0.0189, 0.5231, 0.8941], ["O", 0.8161, 0.8086, 0.7631], ["O", 0.4833, 0.6016, 0.6671], ["Sc", 0.4647, 0.3552, 0.5659], ["Sc", 0.7033, 0.2462, 0.7349], ["O", 0.811, 0.0937, 0.7255], ["Sc", 0.8716, 0.6068, 0.8969], ["O", 0.1107, 0.2887, 0.9293], ["O", 0.577, 0.3759, 0.7343], ["O", 0.738, 0.5202, 0.7847], ["O", 0.6837, 0.9548, 0.8285], ["Sc", 0.2094, 0.8339, 0.8557], ["O", 0.5851, 0.7587, 0.5969], ["O", 0.5373, 0.6371, 0.7521], ["Sc", 0.01, 0.4307, 0.7196], ["O", 0.141, 0.3659, 0.675], ["O", 0.9688, 0.494, 0.779], ["Sc", 0.1085, 0.0671, 0.5533], ["Sc", 0.0453, 0.984, 0.6531], ["Sc", 0.5084, 0.8216, 0.5443], ["O", 0.8548, 0.8141, 0.5591], ["Sc", 0.8376, 0.9401, 0.5962], ["O", 0.3935, 0.9355, 0.4973], ["O", 0.2884, 0.528, 0.9052], ["O", 0.679, 0.5013, 0.6506], ["O", 0.2603, 0.0066, 0.584], ["Mg", 0.5671, 0.1053, 0.908], ["O", 0.4194, 0.5382, 0.5824], ["O", 0.1921, 0.926, 0.8006], ["O", 0.9078, 0.3695, 0.5108], ["O", 0.5005, 0.7297, 0.892], ["O", 0.9963, 0.9996, 0.5946], ["Sc", 0.1601, 0.6376, 0.9152], ["O", 0.1289, 0.0872, 0.9658], ["O", 0.622, 0.6853, 0.9742], ["Sc", 0.6382, 0.78, 0.9219], ["Sc", 0.538, 0.8658, 0.8401], ["O", 0.6921, 0.0148, 0.6259], ["O", 0.9889, 0.6181, 0.5191], ["O", 0.4539, 0.0372, 0.6606], ["O", 0.2273, 0.6284, 0.6719], ["Sc", 0.95, 0.8781, 0.91], ["O", 0.3561, 0.3755, 0.978], ["O", 0.6197, 0.4468, 0.5724], ["O", 0.204, 0.1263, 0.8386], ["Sc", 0.8619, 0.629, 0.7615], ["O", 0.9812, 0.164, 0.6729], ["Sc", 0.2005, 0.2766, 0.8092], ["O", 0.8796, 0.9482, 0.6647], ["Sc", 0.2283, 0.7878, 0.5821], ["O", 0.1481, 0.8482, 0.6347], ["Sc", 0.2255, 0.477, 0.6303], ["O", 0.5559, 0.3037, 0.9161], ["O", 0.0479, 0.2164, 0.5766], ["O", 0.9796, 0.1736, 0.8554], ["O", 0.8994, 0.6589, 0.8326], ["O", 0.994, 0.7266, 0.9345], ["O", 0.6409, 0.0702, 0.4872], ["O", 0.7859, 0.055, 0.5514], ["O", 0.3738, 0.816, 0.6251], ["O", 0.6408, 0.7354, 0.8214], ["O", 0.5663, 0.9307, 0.9074], ["O", 0.8385, 0.397, 0.8634], ["Mg", 0.4314, 0.5833, 0.8876], ["Sc", 0.993, 0.3039, 0.6311], ["Sc", 0.5912, 0.5783, 0.8062], ["Sc", 0.3709, 0.0683, 0.5403], ["O", 0.4892, 0.1374, 0.8457], ["Sc", 0.3034, 0.5544, 0.5396], ["O", 0.0524, 0.8649, 0.7096], ["O", 0.7146, 0.2565, 0.7984], ["O", 0.3198, 0.8773, 0.7079], ["Sc", 0.4563, 0.3111, 0.8601], ["Sc", 0.0532, 0.0305, 0.8289], ["Sc", 0.0494, 0.5542, 0.8319], ["Sc", 0.7085, 0.3541, 0.6196], ["Sc", 0.4511, 0.27, 0.7493], ["O", 0.9069, 0.9451, 0.853], ["O", 0.8406, 0.4898, 0.5868], ["Sc", 0.9954, 0.3341, 0.8848], ["O", 0.1062, 0.955, 0.8852], ["O", 0.1802, 0.4347, 0.5137], ["O", 0.9089, 0.4167, 0.6688], ["Sc", 0.2015, 0.117, 0.9074], ["O", 0.4735, 0.1973, 0.5353], ["O", 0.4798, 0.9408, 0.7869], ["O", 0.7467, 0.6368, 0.7107], ["O", 0.0831, 0.4289, 0.5997], ["Mg", 0.1693, 0.3193, 0.5596], ["Sc", 0.6219, 0.129, 0.5596], ["O", 0.5148, 0.9809, 0.5695], ["Sc", 0.2196, 0.2257, 0.6994], ["O", 0.8378, 0.2381, 0.6084], ["Sc", 0.0789, 0.7168, 0.6729], ["Sc", 0.8011, 0.1168, 0.6598], ["O", 0.8776, 0.249, 0.9296], ["O", 0.6706, 0.5628, 0.4921]]}, "structure_after_r2scan": {"lattice_angstrom": [[11.81, 0.0, 0.0], [0.0, 11.81, 0.0], [0.0, 0.0, 31.962]], "sites_fractional": [["In", 0.973, 0.9966, 0.4534], ["In", 0.2703, 0.294, 0.4768], ["In", 0.0134, 0.4654, 0.4789], ["In", 0.2572, 0.8044, 0.4801], ["In", 0.4992, 0.9916, 0.4504], ["In", 0.7028, 0.2184, 0.4641], ["In", 0.5098, 0.5017, 0.4632], ["In", 0.723, 0.7134, 0.4637], ["P", 0.1287, 0.3707, 0.4195], ["P", 0.3667, 0.1382, 0.4202], ["P", 0.1264, 0.8758, 0.4196], ["P", 0.3683, 0.6366, 0.4253], ["P", 0.6179, 0.3673, 0.4159], ["P", 0.8559, 0.1343, 0.4136], ["P", 0.6252, 0.8579, 0.4107], ["P", 0.8795, 0.607, 0.4226], ["In", 0.0014, 0.2525, 0.3707], ["In", 0.2509, 0.0044, 0.3716], ["In", 0.9935, 0.7406, 0.3733], ["In", 0.2513, 0.5039, 0.3736], ["In", 0.4933, 0.2451, 0.369], ["In", 0.7451, 0.9947, 0.368], ["In", 0.489, 0.7398, 0.3692], ["In", 0.7527, 0.4984, 0.3718], ["P", 0.125, 0.125, 0.3233], ["P", 0.375, 0.375, 0.3233], ["P", 0.125, 0.625, 0.3233], ["P", 0.375, 0.875, 0.3233], ["P", 0.625, 0.125, 0.3233], ["P", 0.875, 0.375, 0.3233], ["P", 0.625, 0.625, 0.3233], ["P", 0.875, 0.875, 0.3233], ["In", 0.0, 0.0, 0.2771], ["In", 0.25, 0.25, 0.2771], ["In", 0.0, 0.5, 0.2771], ["In", 0.25, 0.75, 0.2771], ["In", 0.5, 0.0, 0.2771], ["In", 0.75, 0.25, 0.2771], ["In", 0.5, 0.5, 0.2771], ["In", 0.75, 0.75, 0.2771], ["P", 0.125, 0.375, 0.2309], ["P", 0.375, 0.125, 0.2309], ["P", 0.125, 0.875, 0.2309], ["P", 0.375, 0.625, 0.2309], ["P", 0.625, 0.375, 0.2309], ["P", 0.875, 0.125, 0.2309], ["P", 0.625, 0.875, 0.2309], ["P", 0.875, 0.625, 0.2309], ["In", 0.0, 0.25, 0.1847], ["In", 0.25, 0.0, 0.1847], ["In", 0.0, 0.75, 0.1847], ["In", 0.25, 0.5, 0.1847], ["In", 0.5, 0.25, 0.1847], ["In", 0.75, 0.0, 0.1847], ["In", 0.5, 0.75, 0.1847], ["In", 0.75, 0.5, 0.1847], ["P", 0.125, 0.125, 0.1386], ["P", 0.375, 0.375, 0.1386], ["P", 0.125, 0.625, 0.1386], ["P", 0.375, 0.875, 0.1386], ["P", 0.625, 0.125, 0.1386], ["P", 0.875, 0.375, 0.1386], ["P", 0.625, 0.625, 0.1386], ["P", 0.875, 0.875, 0.1386], ["In", 0.0, 0.9981, 0.0891], ["In", 0.2545, 0.2441, 0.0919], ["In", 0.9962, 0.4969, 0.0911], ["In", 0.2462, 0.7555, 0.0931], ["In", 0.5001, 0.0053, 0.091], ["In", 0.7511, 0.2545, 0.0877], ["In", 0.5089, 0.4903, 0.0929], ["In", 0.755, 0.7502, 0.0911], ["P", 0.1197, 0.3616, 0.0478], ["P", 0.3876, 0.137, 0.0426], ["P", 0.1347, 0.8794, 0.0418], ["P", 0.3833, 0.6259, 0.0533], ["P", 0.6221, 0.3801, 0.0365], ["P", 0.88, 0.1297, 0.0388], ["P", 0.6428, 0.8932, 0.0468], ["P", 0.8725, 0.6216, 0.0415], ["In", 0.0368, 0.219, 0.9928], ["In", 0.2817, 0.0008, 0.9956], ["In", 0.037, 0.7176, 0.0033], ["In", 0.2602, 0.4936, 0.0143], ["In", 0.4924, 0.2631, 0.9837], ["In", 0.7315, 0.0335, 0.9915], ["In", 0.5042, 0.7622, 0.0135], ["In", 0.7142, 0.5404, 0.9925], ["Sc", 0.5884, 0.5221, 0.7092], ["O", 0.7902, 0.7501, 0.8954], ["O", 0.9618, 0.6479, 0.6314], ["Sc", 0.6107, 0.0997, 0.8157], ["Sc", 0.9648, 0.78, 0.5187], ["Sc", 0.8052, 0.3748, 0.7987], ["O", 0.2895, 0.0777, 0.7511], ["Sc", 0.3786, 0.847, 0.9197], ["O", 0.2906, 0.376, 0.5897], ["O", 0.0939, 0.2549, 0.7521], ["O", 0.1253, 0.8435, 0.5304], ["Sc", 0.5576, 0.5839, 0.6106], ["O", 0.2249, 0.1727, 0.5246], ["Mg", 0.4943, 0.1863, 0.6594], ["O", 0.8641, 0.8653, 0.4775], ["O", 0.6697, 0.1432, 0.8751], ["O", 0.3465, 0.0277, 0.9277], ["O", 0.9828, 0.0851, 0.5092], ["Sc", 0.4447, 0.9722, 0.7251], ["Sc", 0.8237, 0.0956, 0.8892], ["O", 0.0789, 0.3756, 0.8419], ["O", 0.8523, 0.3022, 0.7424], ["O", 0.5389, 0.128, 0.7483], ["Mg", 0.6378, 0.7546, 0.7307], ["Sc", 0.3237, 0.0217, 0.8119], ["O", 0.6644, 0.2218, 0.6725], ["O", 0.1452, 0.5899, 0.9799], ["Mg", 0.7322, 0.9433, 0.503], ["O", 0.834, 0.9839, 0.939], ["O", 0.399, 0.4112, 0.5041], ["Sc", 0.3578, 0.7143, 0.6776], ["Sc", 0.9436, 0.1621, 0.7365], ["O", 0.2823, 0.2521, 0.8904], ["Sc", 0.8755, 0.9172, 0.7292], ["O", 0.232, 0.7654, 0.9133], ["O", 0.7266, 0.4913, 0.9296], ["O", 0.5464, 0.8538, 0.6955], ["O", 0.3347, 0.302, 0.8005], ["Sc", 0.75, 0.4448, 0.534], ["O", 0.1278, 0.6661, 0.8477], ["O", 0.3617, 0.2528, 0.6937], ["O", 0.627, 0.813, 0.5068], ["Sc", 0.9852, 0.5583, 0.5789], ["Sc", 0.1668, 0.9433, 0.7388], ["O", 0.7143, 0.259, 0.5286], ["O", 0.1782, 0.6084, 0.5849], ["O", 0.9909, 0.0166, 0.7643], ["O", 0.5961, 0.1183, 0.9658], ["Sc", 0.2263, 0.3634, 0.9303], ["Sc", 0.879, 0.1935, 0.5449], ["Sc", 0.8333, 0.5558, 0.6584], ["Sc", 0.5432, 0.9022, 0.6323], ["O", 0.9637, 0.5889, 0.7107], ["O", 0.3325, 0.718, 0.5324], ["Sc", 0.7785, 0.8079, 0.8299], ["Sc", 0.283, 0.9547, 0.6448], ["O", 0.3856, 0.8568, 0.9825], ["O", 0.1667, 0.0487, 0.6798], ["Sc", 0.6954, 0.3231, 0.9038], ["O", 0.4843, 0.464, 0.8479], ["O", 0.5494, 0.242, 0.6053], ["O", 0.348, 0.8895, 0.8554], ["O", 0.9839, 0.5235, 0.8939], ["O", 0.7915, 0.7956, 0.7623], ["O", 0.478, 0.5992, 0.6682], ["Sc", 0.4588, 0.3504, 0.5648], ["Sc", 0.6816, 0.2297, 0.735], ["O", 0.7898, 0.078, 0.7255], ["Sc", 0.8288, 0.576, 0.8869], ["O", 0.0649, 0.3091, 0.9373], ["O", 0.558, 0.3647, 0.7344], ["O", 0.7158, 0.5084, 0.7816], ["O", 0.6605, 0.9371, 0.8226], ["Sc", 0.1888, 0.8209, 0.8559], ["O", 0.5749, 0.7543, 0.5972], ["O", 0.5329, 0.6369, 0.7552], ["Sc", 0.9918, 0.4139, 0.7201], ["O", 0.1236, 0.3478, 0.6753], ["O", 0.9484, 0.4762, 0.779], ["Sc", 0.0976, 0.0571, 0.554], ["Sc", 0.0262, 0.9691, 0.653], ["Sc", 0.496, 0.8114, 0.5437], ["O", 0.8588, 0.7906, 0.563], ["Sc", 0.8234, 0.9246, 0.5945], ["O", 0.384, 0.9268, 0.4969], ["O", 0.2544, 0.5091, 0.9048], ["O", 0.6648, 0.485, 0.6522], ["O", 0.2482, 0.9993, 0.584], ["Mg", 0.5291, 0.0764, 0.9099], ["O", 0.4282, 0.5378, 0.5777], ["O", 0.1725, 0.9124, 0.8002], ["O", 0.9008, 0.3644, 0.514], ["O", 0.4638, 0.6992, 0.9012], ["O", 0.9797, 0.991, 0.5945], ["Sc", 0.1316, 0.6298, 0.9171], ["O", 0.1511, 0.1039, 0.9657], ["O", 0.6217, 0.6848, 0.9726], ["Sc", 0.6209, 0.7481, 0.9136], ["Sc", 0.5164, 0.8536, 0.8372], ["O", 0.6763, 0.0067, 0.6236], ["O", 0.987, 0.6113, 0.5181], ["O", 0.4341, 0.029, 0.6601], ["O", 0.2166, 0.616, 0.673], ["Sc", 0.9275, 0.865, 0.9106], ["O", 0.341, 0.3692, 0.9764], ["O", 0.6146, 0.4321, 0.5731], ["O", 0.1838, 0.1124, 0.8376], ["Sc", 0.8456, 0.6163, 0.7599], ["O", 0.9615, 0.1483, 0.674], ["Sc", 0.1719, 0.2664, 0.8114], ["O", 0.8597, 0.9336, 0.664], ["Sc", 0.216, 0.7764, 0.582], ["O", 0.134, 0.8372, 0.6349], ["Sc", 0.2014, 0.4683, 0.6324], ["O", 0.5228, 0.2924, 0.915], ["O", 0.0379, 0.2057, 0.5783], ["O", 0.9544, 0.1646, 0.8549], ["O", 0.8752, 0.6467, 0.8263], ["O", 0.9998, 0.7396, 0.9403], ["O", 0.6273, 0.068, 0.4863], ["O", 0.7733, 0.0408, 0.5501], ["O", 0.3597, 0.808, 0.6243], ["O", 0.6227, 0.7118, 0.8393], ["O", 0.5517, 0.9017, 0.9016], ["O", 0.8094, 0.4024, 0.8609], ["Mg", 0.4013, 0.5563, 0.8887], ["Sc", 0.9805, 0.2888, 0.6322], ["Sc", 0.5752, 0.5669, 0.8086], ["Sc", 0.3598, 0.0602, 0.5399], ["O", 0.4572, 0.1241, 0.8429], ["Sc", 0.2929, 0.5386, 0.5427], ["O", 0.0322, 0.8517, 0.7098], ["O", 0.6933, 0.2432, 0.7986], ["O", 0.301, 0.8651, 0.7075], ["Sc", 0.4237, 0.2933, 0.8599], ["Sc", 0.0304, 0.0201, 0.8299], ["Sc", 0.0276, 0.5421, 0.832], ["Sc", 0.6924, 0.3387, 0.6216], ["Sc", 0.4304, 0.2622, 0.7502], ["O", 0.8862, 0.9326, 0.852], ["O", 0.8272, 0.4949, 0.5886], ["Sc", 0.9623, 0.3254, 0.8876], ["O", 0.0902, 0.9465, 0.8853], ["O", 0.1706, 0.4266, 0.5138], ["O", 0.8924, 0.4012, 0.6689], ["Sc", 0.2053, 0.0908, 0.9053], ["O", 0.4636, 0.1893, 0.5354], ["O", 0.4532, 0.9269, 0.7848], ["O", 0.7348, 0.6279, 0.7076], ["O", 0.0636, 0.4191, 0.6005], ["Mg", 0.1545, 0.3133, 0.5594], ["Sc", 0.6101, 0.1182, 0.5603], ["O", 0.5007, 0.9722, 0.5689], ["Sc", 0.2023, 0.2069, 0.7028], ["O", 0.8234, 0.2266, 0.6086], ["Sc", 0.067, 0.7037, 0.6747], ["Sc", 0.7842, 0.1028, 0.6594], ["O", 0.8327, 0.2434, 0.9222], ["O", 0.6633, 0.5556, 0.4931]]}, "definitions": "The barrier for holes is the channel's valence edge less the insulator's, and that for electrons is the insulator's conduction edge less the channel's. By our own rule, the glass's valence edge passes over one filled level for every 20 anions, which in oxides usually puts it 0.2 to 0.7 eV under the highest, and with nitrogen can put it further. Its conduction edge passes over up to as many empty levels that are spread over fewer than ten atoms.", "run_times": ["r²SCAN and HSE06 on the channel's crystal in our DFT code (8 atoms): 28 s on 16 vCPUs (AMD EPYC).", "melt, quench and vibrations of the glass with PET-MAD, 6 runs (108 atoms): 917 to 2,908 s each on 4 vCPUs (AMD EPYC, Intel Xeon).", "r²SCAN relaxation of the glass in our DFT code, 6 runs (108 atoms): 104 to 347 s each on 16 vCPUs (AMD EPYC, Intel Xeon).", "levels of the glass in our DFT code, once with HSE06 and twice with dielectric-dependent PBE0, 6 runs (108 atoms): 238 to 462 s each on 16 vCPUs (AMD EPYC).", "melt and quench of the insulator on the channel with PET-MAD, 10 runs (247 atoms): 612 to 2,354 s each on 16 vCPUs (AMD EPYC, Intel Xeon).", "r²SCAN relaxation of the stack in our DFT code, 10 runs (247 atoms): 289 to 484 s each on 16 vCPUs (AMD EPYC, Intel Xeon)."]}